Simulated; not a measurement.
{"formula": "VPt5Ge", "space_group": "P4/mmm", "property": "electric field gradients and quadrupole couplings", "method": {"name": "r²SCAN", "program": "dft", "known_error": "These runs use the DFT code's usual PAW data, as the ground state did."}, "notes": ["The gradients are for atoms at rest. Vzz is the tensor's principal value of largest size. A coupling is the size of eQVzz/h, for the isotope's tabulated quadrupole moment Q (Stone, IAEA, INDC(NDS)-0833, 2021). A site's number counts its element's sites in the structure's order.", "Spin–orbit coupling is left out, which can move the gradients at and beside Pt. In our tests it moved some heavy elements' by next to nothing, and Bi's in Bi₂Se₃ by over half.", "The gradients are those of the magnetic state, whose order, uneven filling of the orbitals or slight distortion can give a site a gradient or an asymmetry that the structure's symmetry forbids. Where it makes a site's atoms differ, the largest is given. An NQR line leaves out the hyperfine field of that order, which would split it.", "The remaining notes are on the crystal's structure and ground state.", "r²SCAN can give a metal moments that are too large, or that the real one lacks, and can choose the wrong order."], "caution": "Some of these results are doubtful; see the notes after them.", "structure": {"cell": {"a": 3.945, "c": 7.001}, "sites": [["V", "1a", 0, 0, 0], ["Pt", "1c", 0.5, 0.5, 0], ["Pt", "4i", 0, 0.5, 0.2745], ["Ge", "1d", 0.5, 0.5, 0.5]], "relaxed_in": "r²SCAN", "starting_structure": "a guess, made by putting other elements into another crystal's structure, and relaxing or resizing it with learned potentials"}, "values": {"sites": {"V": {"Vzz_1e21_V_per_m2": -2.75, "asymmetry": 0.0, "isotope": "51V", "quadrupole_coupling_size_MHz": 3.46, "highest_NQR_line_MHz": 0.742}, "Pt1": {"Vzz_1e21_V_per_m2": -8.5, "asymmetry": 0.0, "Vzz_axis": "along c"}, "Pt2": {"Vzz_1e21_V_per_m2": 9.73, "asymmetry": 0.86, "Vzz_axis": "along c"}, "Ge": {"Vzz_1e21_V_per_m2": 1.58, "asymmetry": 0.0, "isotope": "73Ge", "quadrupole_coupling_size_MHz": 7.48, "highest_NQR_line_MHz": 1.25}}}, "ground_state": {"method": "r²SCAN", "program": "dft", "energy_above_hull_meV_per_atom": 0, "magnetic_order": "ferromagnetic", "kind_of_order_is_decided_in_this_method": false}, "notes_on_the_results": {"notes": ["By Löwdin's projections in the DFT code, Pt1's d orbitals hold 9.01 electrons, and dxy + dx²−y² − (dxz + dyz)/2 − dz² is −0.02, with z along the axis of Vzz; Pt2's d orbitals hold 9.00 electrons, and dxy + dx²−y² − (dxz + dyz)/2 − dz² is 0.00, with z along the axis of Vzz. These counts move charge from anions to cations, so they compare only between sites with like neighbours, and to about 0.03 electron. A positive imbalance makes Vzz more positive, but uneven p orbitals, which aren't counted, often outweigh it.", "The gradient at Pt1 and Pt2 is what is left of large parts that cancel.", "At V and Ge, a coarser mesh of k-points may change the gradient by up to a quarter, or by 0.04 × 10²¹ V/m² where it is small.", "We haven't compared a gradient at Pt1 and Pt2 with measurement, so the known error doesn't cover it.", "Where the asymmetry is near 1, Vzz's sign and axis say little.", "The remaining notes are on the crystal's structure and ground state.", "The magnetic order is undecided, since the lowest states are too close to rank with confidence."]}, "run_times": {"this_property": ["r²SCAN single point with electric field gradients (7 atoms, 3,600 k-points, spin-polarised): 77 s on 16 vCPUs (Intel Xeon).", "r²SCAN single point with electric field gradients on a coarser k-mesh as a check (7 atoms, 1,690 k-points, spin-polarised): 86 s on 4 vCPUs (Intel Xeon).", "r²SCAN single point (7 atoms, 784 k-points, spin-polarised): 64 s on 4 vCPUs (AMD EPYC).", "Together these used 31 vCPU-minutes."]}}